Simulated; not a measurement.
{"formula": "Ti9Ga2Al", "space_group": "P4/mmm", "property": "a calculation that gave no result", "of": {"calculation": "magnetocrystalline anisotropy", "settings": {"functional": "r2SCAN", "self-consistent": false}}, "method": {"name": "magnetocrystalline anisotropy, for the crystal as relaxed in r²SCAN", "program": "dft"}, "caution": "The crystal's structure or ground state is in some doubt; see the notes after the results.", "structure": {"cell": {"a": 4.036, "c": 12.014}, "sites": [["Ti", "1a", 0, 0, 0], ["Ti", "2e", 0, 0.5, 0.5], ["Ti", "2g", 0, 0, 0.3352], ["Ti", "4i", 0, 0.5, 0.1681], ["Ga", "2h", 0.5, 0.5, 0.3341], ["Al", "1c", 0.5, 0.5, 0]], "relaxed_in": "r²SCAN", "starting_structure": "a calculated one from the Alexandria database"}, "ground_state": {"method": "r²SCAN", "program": "dft", "energy_above_hull_meV_per_atom": 17, "magnetic_order": "antiferromagnetic"}, "notes_on_the_results": {"notes": ["The anisotropy is not settled, since the spins' response to spin–orbit coupling could not be solved.", "The remaining notes are on the crystal's structure and ground state.", "DFT often gives a metal weak moments that the real one lacks, so this one's may not be real."]}, "run_times": {"this_calculation": ["r²SCAN single point with force-theorem magnetic anisotropy, stopped by an error (24 atoms, 98 k-points, spin-polarised): 83 s on 16 vCPUs (Intel Xeon)."]}}